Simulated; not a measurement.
{"formula": "AgHgBrF2", "space_group": "P2_1/m", "property": "orbital make-up of the electronic states", "method": {"name": "r²SCAN+rVV10, with Löwdin's projections of the states", "program": "our DFT code", "known_error": "In our tests on 61 crystals, our DFT code and VASP agreed within 0.05 eV on a centre and 1 point on a share nine times in ten, but another choice of orbitals often changes a share by 10 to 60% of itself, and typically moves a centre by 0.1 eV, or by 0.3 for an early metal's d and 0.7 for a metal's p."}, "notes": ["Our DFT code projects the states on free atoms' orbitals, made orthogonal by Löwdin's method, and our own script averages over energy, so counts and shares are approximate.", "A shell's centre is the mean energy of the middle 80% of its filled states, over all its element's atoms, and its marks are the means around their 10% and 90% points. Its count includes its share of the bonds, so a formally empty shell has one too.", "What a shell has below the lowest energy that is counted, as in the 2s bands of N, O and F, is left out, so its count can be short.", "Energies are from the valence-band top, and states are counted down to −12 eV, or −17 for Hg 5d. A shell may have gaps between its marks, so its centre is a mean and needn't be a level. Weight in a distant band can pull a mark far out, and the centre too.", "The shares of the highest filled and the lowest empty state are means over any states that are degenerate with them. Those within 0.3 eV can differ, since a flatter band nearby can outweigh that state.", "These states are calculated without spin–orbit coupling, which would split Br 4p and Hg 5d.", "The remaining notes are on the crystal's structure and ground state.", "r²SCAN+rVV10 puts Cu's and Ag's filled d levels too high, so such a compound's gap is typically 1 to 2 eV too narrow, and can close."], "caution": "Some of these results are doubtful; see the notes after them.", "values": {"filled_shells": {"Ag 4d": {"electrons_per_atom": 9.9, "centre_eV": -1.2, "lower_mark_eV": -3.2, "upper_mark_eV": -0.3}, "Hg 5d": {"electrons_per_atom": 9.9, "centre_eV": -5.79, "lower_mark_eV": -6.9, "upper_mark_eV": -3.2}, "Br 4p": {"electrons_per_atom": 5.4, "centre_eV": -2.91, "lower_mark_eV": -5.3, "upper_mark_eV": -0.8}, "F 2p": {"electrons_per_atom": 5.7, "centre_eV": -3.72, "lower_mark_eV": -6.3, "upper_mark_eV": -1.5}}, "shares_within_0.3_eV_of_the_valence_band_top_percent": {"Ag 4d": 65, "F 2p": 18, "Br 4p": 15, "Hg 5d": 1, "the rest": 1}, "shares_within_0.3_eV_of_the_conduction_band_bottom_percent": {"Br 4p": 14, "F 2p": 6, "Hg 5d": 2, "Ag 4d": 2, "the rest": 75}, "shares_of_the_highest_filled_state_percent": {"Ag 4d": 57, "Br 4p": 29, "F 2p": 10, "Hg 5d": 2, "the rest": 1}, "shares_of_the_lowest_empty_state_percent": {"Br 4p": 12, "F 2p": 5, "Hg 5d": 3, "Ag 4d": 3, "the rest": 77}}, "structure": {"cell": {"a": 6.101, "b": 4.205, "c": 7.629, "beta": 105.5}, "sites": [["Ag", "2e", 0.2341, 0.25, 0.4401], ["Hg", "2e", 0.1919, 0.25, 0.9036], ["Br", "2e", 0.5327, 0.25, 0.7737], ["F", "2e", 0.0097, 0.25, 0.1172], ["F", "2e", 0.9448, 0.25, 0.6164]], "relaxed_in": "r²SCAN+rVV10", "starting_structure": "a calculated one from the Alexandria database"}, "ground_state": {"method": "r²SCAN+rVV10", "program": "our DFT code", "energy_above_hull_meV_per_atom": 52, "magnetic_order": "none"}, "notes_on_the_results": {"notes": ["The rest of the states lies in shells that aren't named, such as most elements' outer s, or in no orbital, as between the atoms. At the conduction-band bottom it is so large that the named shells are a poor description. Most metals' empty p shells aren't projected on, so their neighbours' counts and shares take in part of that weight."]}, "run_times": {"this_property": ["Our DFT code, r²SCAN+rVV10 single point with density of states (10 atoms, 140 k-points, 1,040-point k-mesh for the density of states): 26 s on 16 vCPUs (Intel Xeon)."]}}